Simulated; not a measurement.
{"formula": "CaSiN2", "space_group": "Pbca", "property": "point defect", "of": {"defect": "interstitial H"}, "method": {"name": "DD-RSH-CAM supercell at one k-point, with the atoms held where r²SCAN left them after a search in PBEsol, and corrected for its size", "program": "VASP 6.6.1, with our DFT code for the band gap and the permittivities, and pydefect 0.10.1 for the correction", "known_error": "Hydrogen's levels were 0.13 eV from measured ones on average in eight semiconductors, though in wide gaps it came out deep where a shallow state is also seen."}, "notes": ["Charges from +1 to −1 were calculated, in a supercell of 128 atoms whose images lie 10.2 Å apart. There, at one mean-value k-point, away from Γ, VASP relaxed eleven defect structures with PBEsol, and then, with r²SCAN, the best at each charge that the defect held. A relaxation stops, often at its first step in the second functional, once it is predicted to gain under 4 meV more in the first or 8 meV in the second, and that gain is counted. One that runs out of steps may have up to 50 meV left. The size correction (after Kumagai and Oba) uses a static permittivity of 10.9 to 17.4 by axis.", "VASP then ran DD-RSH-CAM on four of the defect's structures and on the perfect cell, with the atoms held. Those are the states that were stable in r²SCAN or might become so, and the hybrid hasn't tested any other charge. The valence-band top is the perfect cell's highest level, moved by r²SCAN's step from its k-point to the true top, and the gap of 5.5 eV is DD-RSH-CAM's by our DFT code. DD-RSH-CAM's share of exact exchange falls from 100% at short range to 22% at long range, which is the inverse of the crystal's electronic permittivity, and is half way between at 0.3 Å.", "Only its likeliest places were calculated, so a lower one may have been missed. Only the nearest neighbours are listed, so longer bonds may be left out.", "The remaining notes are on the crystal's structure and ground state.", "A real form can lie above another if it is made at high pressure or temperature. DFT can also misrank two forms, as r²SCAN puts rutile above anatase, and hcp Co above bcc.", "The gap in r²SCAN is typically 20 to 30% too narrow, by our tests."], "structure": {"cell": {"a": 5.121, "b": 10.196, "c": 14.788}, "sites": [["Ca", "8c", 0.1521, 0.2257, 0.1875], ["Ca", "8c", 0.241, 0.509, 0.5651], ["Si", "8c", 0.1837, 0.23, 0.4373], ["Si", "8c", 0.2272, 0.5163, 0.812], ["N", "8c", 0.0949, 0.5232, 0.2156], ["N", "8c", 0.1486, 0.7231, 0.0354], ["N", "8c", 0.1953, 0.5732, 0.4091], ["N", "8c", 0.2234, 0.1799, 0.8382]], "relaxed_in": "r²SCAN", "starting_structure": "a measured one from the Crystallography Open Database"}, "values": {"host_band_gap_eV": 5.46, "stable_charges": [1, -1], "transition_levels": [{"charges": "+1/-1", "above_valence_band_eV": 3.36, "below_conduction_band_eV": 2.09}]}, "ground_state": {"method": "r²SCAN", "program": "our DFT code", "energy_above_hull_meV_per_atom": 14, "magnetic_order": "none"}, "notes_on_the_results": {"notes": ["As the Fermi level rises through the gap, the defect's charge goes from +1 to −1. (+1/−1) lies 3.36 eV above the valence-band top and 2.09 eV below the conduction-band bottom. It takes more than one electron at once (negative U), and there the charge 0 lies 1.31 eV higher.", "Counting from the valence-band top, the study from r²SCAN's energies, in HSE06's gap of 4.7 eV, has (+1/−1) at 2.80 eV. That puts (+1/−1) 1.95 eV below HSE06's conduction-band bottom.", "At a charge of +1, it has 1 N at 1.04 Å. At a charge of −1, it has 3 Ca at 1.92 to 2.35 Å and 1 N at 2.32 Å.", "The remaining notes are on the crystal's structure and ground state.", "The crystal lies 14 meV per atom above another structure of this formula, one from our own calculations in space group P2_12_12_1."]}, "run_times": {"this_property": ["Our DFT code, r²SCAN DFPT permittivity and Born charges with their ground state (64 atoms, 16 k-points, further k-points of its own for the field's response): 49 s on 16 vCPUs (AMD EPYC).", "Our DFT code, RPA@r²SCAN dielectric matrix at one q-point with its ground state (64 atoms, 2 k-points, 3,221 empty bands, 100 eV screening cutoff): 5.0 min on 16 vCPUs (AMD EPYC).", "Our DFT code, DD-RSH-CAM single point (64 atoms, 8 k-points): 3.9 min on 32 vCPUs (AMD EPYC).", "Our DFT code, DD-RSH-CAM's screened stand-in single point with band energies (64 atoms, 8 k-points, bands at 1 k-point): 3.9 min on 32 vCPUs (AMD EPYC).", "Our DFT code, r²SCAN single point (64 atoms, 16 k-points): 15 s on 16 vCPUs (AMD EPYC).", "Our DFT code, HSE06 single point with band energies (64 atoms, 8 k-points, bands at 1 k-point): 3.4 min on 32 vCPUs (AMD EPYC).", "Our DFT code, r²SCAN single point with band energies (64 atoms, 30 k-points, bands at 4 k-points): 25 s on 16 vCPUs (AMD EPYC).", "Our DFT code, r²SCAN DFPT Γ-point phonons, permittivity and Born charges with their ground state (64 atoms, 16 k-points, further k-points of its own for the field's response): 5.7 min on 16 vCPUs (AMD EPYC).", "pydefect, finite-size charge corrections, 18 runs: 3 to 9 s each on 4 vCPUs (AMD EPYC), summing to 67 s.", "Its runs, timed or not, include those on the perfect crystal, and the semilocal search for the defect's structures."]}}